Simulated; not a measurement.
{"material": "RhO₂ on AlGaSb₂(110)", "family": "metallic compounds on III–V and II–VI semiconductors", "design": {"semiconductor": "AlGaSb2", "face": "(110)", "contact": "RhO2"}, "name": "RhO₂ on AlGaSb₂(110)", "semiconductor": "AlGaSb2", "semiconductor_face": "(110)", "contact": "RhO2", "contact_structure": "relaxed from COD 1538934", "contact_space_group": "P4_2/mnm", "spin": "none, so any magnetic order is left out", "terminating_element": null, "segregated_element": null, "method": "Periodic cells of alternating semiconductor and contact, each with two interfaces and its own orientation of the contact, which takes the strain. The learned potential PET-MAD chose each cell's endings and arrangement. Our DFT code then relaxed all but the semiconductor's middle in r²SCAN (PAW, 480 eV). A barrier joins r²SCAN's Fermi level to the bulk's HSE06 band edges through the electrostatic potential in that middle, with spin–orbit coupling in the valence edge. It and the interface energy are means of the cell's two interfaces. The interface energy is against the bulk semiconductor and the strained contact, whose strain energy is the learned potential's, at the chemical potentials given, which are in the middle of any range that is left free, and against the pure element for any added atoms. That with no reservoir has each cell at the potentials that favour it least, of those that the two crystals allow with the difference between the two mixed elements held as given. A relaxation has settled once its forces are under 0.12 eV/Å and the next step promises under 0.03 eV, or once they are under 0.35 eV/Å and two steps have gained under 0.03 eV.", "check_against_measurements": {"summary": "This method failed its comparison with measurements on such contacts. Against 47 published barriers of cleanly laid contacts on III–V crystals, nearly all pure metals and two on an antimony-covered face, it was 0.30 eV off (root mean square), and 0.19 eV too low on average. The difference between two contacts on one crystal was 0.22 eV off, which is worse than the 0.17 eV of predicting none, though the difference between two semiconductors under one metal did beat that. These compounds, the ordered alloys and interface energies are unchecked. So these values are this method's, and aren't known to be a real contact's.", "properties": {}}, "notes": ["every interface is clean and at 0 K; the search lets the outer 3 to 4 Å of each crystal mix, which for a reactive metal can take up most or all of the contact, as that may be only 11 Å thick", "the search is short and can miss the lowest arrangement, and the barriers have no image lowering or band bending", "the k-mesh is shifted to leave out the zone's centre, so states at a band's very edge aren't sampled; a negative barrier means that the Fermi level lies in the band, and its size is rough", "VASP supplied the band edges' small steps from the k-mesh to the true extrema, and the spin–orbit shift", "the two mixed elements' chemical potentials differ as the energies of formation of AlSb and GaSb do, or as nearly as the contact allows", "AlGaSb₂ is an ordered crystal, which stands for the alloy with equal parts", "a parent compound's calculated gap is 0.2 to 0.4 eV too narrow, so this crystal's is probably narrower than the real alloy's"], "caution": "Some of these results are doubtful; see the notes after them.", "electron_barrier_eV": 1.02, "hole_barrier_eV": -0.17, "hse06_band_gap_eV": 0.85, "interface_energy_J_per_m2": -4.95, "interface_energy_with_no_reservoir_J_per_m2": -3.64, "values_are": "means over the cells", "cells_without_a_result": 0, "barrier_standard_error_eV": 0.14, "barrier_standard_error_is": "from the 0.14 eV by which such a contact's cells usually scatter", "chemical_potentials_against_the_elements_eV": {"Al": -0.3, "Ga": -0.23, "Sb": -0.23, "Rh": -1.43, "O": -0.71}, "cells": [{"contact_face": "(100)", "contact_strains_percent": [-0.4, -2.9], "area_angstrom2": 53.6, "formula": "Al13Ga14O51Rh20Sb23", "electron_barrier_eV": 1.02, "hole_barrier_eV": -0.17, "interface_energy_J_per_m2": -4.95, "depth_of_the_deepest_atom_whose_bonding_differs_from_the_bulks_angstrom": 4.3, "k_mesh": [4, 4, 1], "largest_force_eV_per_angstrom": 0.049, "relaxation_settled": true, "thickest_mixed_layer_angstrom": 3.1, "contact_atoms": 71, "contact_atoms_over_3.6_angstrom_from_the_semiconductors": 27, "structure_from_the_learned_potential": {"lattice_angstrom": [[4.358, 6.152, 0.0], [-4.358, 6.152, 0.0], [0.144, 1.827, 40.488]], "species": ["Rh", "O", "O", "O", "O", "O", "O", "O", "Rh", "Rh", "Rh", "Al", "O", "Ga", "O", "O", "O", "Ga", "O", "O", "O", "O", "Al", "Al", "Sb", "O", "O", "Sb", "Sb", "Sb", "Ga", "Sb", "Ga", "Sb", "Al", "Sb", "Al", "Ga", "Sb", "Ga", "Sb", "Sb", "Al", "Sb", "Al", "Ga", "Sb", "Ga", "Sb", "Sb", "Al", "Sb", "Al", "Ga", "Sb", "Ga", "Sb", "Al", "Sb", "Al", "Sb", "Sb", "Ga", "Sb", "Sb", "Sb", "O", "Ga", "O", "Ga", "Ga", "O", "O", "O", "O", "Al", "Al", "O", "O", "O", "O", "Rh", "Rh", "Rh", "Rh", "O", "O", "O", "O", "O", "O", "O", "O", "Rh", "Rh", "Rh", "Rh", "O", "O", "O", "O", "O", "O", "O", "O", "Rh", "Rh", "Rh", "Rh", "O", "O", "O", "O", "O", "O", "O", "O", "Rh", "Rh", "Rh", "Rh"], "cartesian_positions_angstrom": [[2.485, 5.348, -16.474], [-2.728, 5.278, -16.05], [1.431, 8.336, -15.869], [1.512, 2.281, -15.975], [3.456, 6.656, -15.216], [-0.553, 6.703, -14.978], [-0.562, 3.794, -15.039], [-1.084, 10.283, -14.958], [-1.772, 5.31, -14.403], [2.641, 8.374, -14.387], [-1.762, 8.407, -14.385], [2.808, 5.554, -13.784], [-2.871, 6.828, -13.72], [0.74, 3.368, -13.67], [-2.641, 3.676, -13.377], [1.846, 7.02, -13.338], [1.353, 4.854, -12.893], [0.18, 9.707, -12.165], [-0.604, 8.156, -12.6], [-0.483, 2.528, -12.559], [-1.125, 5.517, -12.421], [-0.335, 11.486, -12.467], [0.422, 6.527, -12.427], [-1.455, 3.83, -11.854], [-3.106, 6.423, -11.769], [-2.911, 4.242, -10.933], [0.752, 6.521, -10.693], [0.327, 4.898, -9.686], [-1.426, 9.976, -9.344], [2.116, 8.01, -7.821], [3.734, 5.963, -7.667], [-2.284, 7.715, -7.672], [0.044, 6.38, -7.485], [0.0, 10.772, -5.448], [2.179, 3.076, -5.448], [0.0, 4.62, -5.448], [-2.179, 3.076, -5.448], [4.358, 6.152, -3.269], [-2.179, 7.684, -3.269], [0.0, 6.152, -3.269], [2.179, 7.684, -3.269], [0.0, 10.772, -1.09], [2.179, 3.076, -1.09], [0.0, 4.62, -1.09], [-2.179, 3.076, -1.09], [4.358, 6.152, 1.09], [-2.179, 7.684, 1.09], [0.0, 6.152, 1.09], [2.179, 7.684, 1.09], [0.0, 10.772, 3.269], [2.179, 3.076, 3.269], [0.0, 4.62, 3.269], [-2.179, 3.076, 3.269], [4.358, 6.152, 5.448], [-2.179, 7.684, 5.448], [0.0, 6.152, 5.448], [2.179, 7.684, 5.448], [-1.985, 9.398, 7.496], [-0.044, 4.431, 7.543], [1.908, 9.256, 7.629], [0.004, 11.112, 7.759], [-1.522, 7.808, 9.672], [0.392, 5.732, 9.785], [1.342, 8.158, 10.039], [-0.112, 4.174, 11.868], [-1.584, 9.422, 12.053], [-3.152, 5.819, 12.875], [-1.773, 6.978, 13.1], [-0.135, 5.843, 13.169], [-3.467, 5.51, 14.625], [0.853, 5.618, 14.755], [1.753, 4.04, 14.99], [-2.514, 7.169, 15.028], [1.786, 7.142, 15.057], [-2.568, 3.998, 15.115], [1.167, 2.533, 15.668], [1.169, 8.642, 15.682], [-0.534, 8.656, 15.802], [-0.524, 2.504, 15.838], [-0.423, 11.748, 15.859], [-0.427, 5.578, 16.022], [-1.371, 10.251, 16.748], [2.991, 7.078, 16.77], [-1.371, 7.093, 16.803], [-1.384, 4.073, 16.813], [-2.522, 8.685, 17.374], [1.816, 8.634, 17.403], [1.942, 5.586, 17.502], [-2.412, 5.584, 17.519], [-0.258, 10.205, 18.327], [-0.235, 0.966, 18.333], [-0.253, 4.041, 18.364], [-0.292, 7.117, 18.383], [-3.588, 5.574, 19.082], [0.738, 2.518, 19.106], [0.738, 5.574, 19.103], [0.687, 8.663, 19.124], [1.742, 4.059, 19.882], [1.697, 7.132, 19.849], [-2.63, 4.015, 19.887], [-2.618, 7.125, 19.857], [-0.447, 11.727, 20.595], [-0.423, 2.512, 20.638], [-0.461, 5.566, 20.69], [-0.448, 8.671, 20.711], [-1.42, 10.225, 21.455], [2.953, 7.12, 21.275], [-1.423, 4.009, 21.463], [-1.474, 7.122, 21.432], [2.04, 5.716, 22.365], [2.038, 8.504, 22.445], [-2.459, 5.525, 22.179], [-2.436, 8.71, 22.185], [-0.315, 10.221, 23.053], [-0.095, 0.953, 22.837], [-0.312, 4.02, 23.038], [-0.35, 7.121, 23.021], [-3.566, 5.558, 23.731], [0.784, 2.532, 23.731], [0.621, 5.627, 23.745], [0.554, 8.607, 23.862]]}, "structure_relaxed_in_r2scan": {"lattice_angstrom": [[4.358, 6.152, 0.0], [-4.358, 6.152, 0.0], [0.184, 1.796, 40.524]], "species": ["Rh", "O", "O", "O", "O", "O", "O", "O", "Rh", "Rh", "Rh", "Al", "O", "Ga", "O", "O", "O", "Ga", "O", "O", "O", "O", "Al", "Al", "Sb", "O", "O", "Sb", "Sb", "Sb", "Ga", "Sb", "Ga", "Sb", "Al", "Sb", "Al", "Ga", "Sb", "Ga", "Sb", "Sb", "Al", "Sb", "Al", "Ga", "Sb", "Ga", "Sb", "Sb", "Al", "Sb", "Al", "Ga", "Sb", "Ga", "Sb", "Al", "Sb", "Al", "Sb", "Sb", "Ga", "Sb", "Sb", "Sb", "O", "Ga", "O", "Ga", "Ga", "O", "O", "O", "O", "Al", "Al", "O", "O", "O", "O", "Rh", "Rh", "Rh", "Rh", "O", "O", "O", "O", "O", "O", "O", "O", "Rh", "Rh", "Rh", "Rh", "O", "O", "O", "O", "O", "O", "O", "O", "Rh", "Rh", "Rh", "Rh", "O", "O", "O", "O", "O", "O", "O", "O", "Rh", "Rh", "Rh", "Rh"], "cartesian_positions_angstrom": [[2.461, 5.41, -16.572], [-2.799, 5.326, -16.051], [1.338, 8.389, -15.848], [1.46, 2.325, -15.977], [3.448, 6.713, -15.299], [-0.556, 6.704, -15.018], [-0.581, 3.831, -15.082], [-1.019, 10.298, -15.1], [-1.787, 5.341, -14.446], [2.62, 8.409, -14.433], [-1.715, 8.458, -14.448], [2.836, 5.57, -13.88], [-2.838, 6.884, -13.744], [0.735, 3.365, -13.712], [-2.647, 3.714, -13.418], [1.848, 7.018, -13.417], [1.404, 4.846, -12.98], [0.17, 9.74, -12.17], [-0.551, 8.177, -12.664], [-0.496, 2.54, -12.601], [-1.087, 5.53, -12.489], [-0.313, 11.516, -12.556], [0.445, 6.542, -12.479], [-1.449, 3.867, -11.901], [-3.12, 6.448, -11.814], [-2.896, 4.314, -10.981], [0.784, 6.509, -10.752], [0.342, 4.878, -9.767], [-1.405, 9.945, -9.435], [2.139, 8.03, -7.881], [3.536, 5.799, -7.671], [-2.18, 7.786, -7.702], [0.074, 6.297, -7.53], [0.0, 10.772, -5.448], [2.179, 3.076, -5.448], [0.0, 4.62, -5.448], [-2.179, 3.076, -5.448], [4.358, 6.152, -3.269], [-2.179, 7.684, -3.269], [0.0, 6.152, -3.269], [2.179, 7.684, -3.269], [0.0, 10.772, -1.09], [2.179, 3.076, -1.09], [0.0, 4.62, -1.09], [-2.179, 3.076, -1.09], [4.358, 6.152, 1.09], [-2.179, 7.684, 1.09], [0.0, 6.152, 1.09], [2.179, 7.684, 1.09], [0.0, 10.772, 3.269], [2.179, 3.076, 3.269], [0.0, 4.62, 3.269], [-2.179, 3.076, 3.269], [4.358, 6.152, 5.448], [-2.179, 7.684, 5.448], [0.0, 6.152, 5.448], [2.179, 7.684, 5.448], [-1.985, 9.352, 7.525], [-0.044, 4.396, 7.507], [1.901, 9.265, 7.628], [-0.022, 11.097, 7.76], [-1.518, 7.749, 9.676], [0.27, 5.589, 9.814], [1.413, 7.963, 9.976], [-0.176, 4.084, 11.968], [-1.596, 9.406, 12.015], [-3.144, 5.824, 12.879], [-1.78, 7.004, 13.099], [-0.154, 5.811, 13.167], [-3.478, 5.52, 14.625], [0.846, 5.626, 14.747], [1.746, 4.054, 15.027], [-2.527, 7.166, 15.054], [1.776, 7.146, 15.081], [-2.577, 4.015, 15.14], [1.159, 2.539, 15.681], [1.157, 8.653, 15.692], [-0.545, 8.662, 15.812], [-0.532, 2.514, 15.843], [-0.393, 11.754, 15.904], [-0.388, 5.587, 16.064], [-1.369, 10.257, 16.76], [2.992, 7.088, 16.779], [-1.371, 7.101, 16.811], [-1.379, 4.08, 16.82], [-2.514, 8.69, 17.385], [1.831, 8.644, 17.41], [2.015, 5.595, 17.566], [-2.325, 5.589, 17.602], [-0.178, 10.205, 18.275], [-0.158, 0.982, 18.282], [-0.181, 4.045, 18.316], [-0.224, 7.132, 18.335], [-3.579, 5.586, 19.084], [0.748, 2.525, 19.11], [0.748, 5.583, 19.093], [0.698, 8.671, 19.122], [1.697, 4.064, 19.909], [1.641, 7.142, 19.886], [-2.684, 4.027, 19.936], [-2.658, 7.136, 19.9], [-0.483, 11.735, 20.54], [-0.47, 2.534, 20.588], [-0.492, 5.583, 20.643], [-0.479, 8.672, 20.673], [-1.407, 10.238, 21.433], [2.947, 7.137, 21.262], [-1.416, 4.024, 21.452], [-1.461, 7.128, 21.432], [2.078, 5.719, 22.366], [2.05, 8.539, 22.45], [-2.374, 5.532, 22.247], [-2.346, 8.72, 22.236], [-0.282, 10.229, 23.016], [-0.038, 0.972, 22.8], [-0.241, 4.031, 22.971], [-0.291, 7.13, 22.983], [-3.58, 5.574, 23.74], [0.798, 2.544, 23.726], [0.642, 5.636, 23.742], [0.547, 8.638, 23.861]]}}], "notes_on_the_results": {"notes": ["at hole barriers under −0.03 eV the Fermi level is inside r²SCAN's own valence band, whose holes may hold the barrier up", "in its cell the two crystals have mixed, so the interface isn't abrupt: the barrier there is that of the mixed layer found, and not of the contact's own crystal and face, and the interface energy includes the heat of that reaction, as far as this thin cell and short search let it go", "the search could add or remove atoms at the chemical potentials given, as if from a reservoir, and the interface energy includes what that gained; had the two crystals been their only source, with pure elements left over or the alloy's proportions shifted, the same cells would give −3.64 J/m², or less if those elements reacted in turn"]}, "run_times": ["structure search with the learned potential PET-MAD, 6 runs (121 to 186 atoms): 480 to 1,616 s each on 16 vCPUs (AMD EPYC, Intel Xeon).", "r²SCAN relaxation in our DFT code (121 atoms): 264 s on 16 vCPUs (AMD EPYC).", "r²SCAN single point in our DFT code (121 atoms): 473 s on 16 vCPUs (AMD EPYC)."]}